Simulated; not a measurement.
{"formula": "ScIr6Si4", "space_group": "P-6m2", "property": "relaxed structure and formation energy", "method": {"name": "r²SCAN", "program": "our DFT code", "known_error": "On alloys and other crystals with few anions or none in our tests, it missed measured formation enthalpies by 0.05 eV per atom and volumes by 1.5% on average. Its competing phases and elements may have used any of our builds. Put on one zero, their energies agreed within 0.13 meV per atom in nine of ten, but about one magnetic run in fifty ended in another state."}, "notes": ["A learned potential took the relaxation's first steps, and DFT finished it. No distortion of lower symmetry was looked for, except any that an order of spins or orbitals brings, so the crystal may be unstable against one.", "The values with spin–orbit coupling rest on a further run, with no atom moved. All the others leave it out. In our tests on six compounds, our DFT code and VASP differed by 0.01 eV per atom on average in the coupling's effect on the formation energy.", "The hull is built from a list of measured and predicted phases of these elements, in the same method. Most of those were relaxed by a learned potential and then loosely by DFT, which in a few left the potential's cell as it was.", "In our tests the cohesive energies of 22 transition metals missed by 0.4 eV per atom on average, and a compound carries its elements' errors in proportion.", "The states at the Fermi level are averaged over about 0.1 eV.", "A label such as Ir1 counts that element's sites, in the structure's order.", "The formation energy is relative to hcp Sc (ferromagnetic in r²SCAN, unlike the real metal; the moments lower that metal by about 40 meV per Sc atom), fcc Ir and diamond Si.", "Our list of phases has no other structure of this formula, so none was compared."], "structure": {"cell": {"a": 6.975, "c": 3.756}, "sites": [["Sc", "1a", 0, 0, 0], ["Ir", "3j", 0.5334, 0.4666, 0], ["Ir", "3k", 0.1956, 0.8044, 0.5], ["Si", "1c", "1/3", "2/3", 0], ["Si", "3k", 0.8058, 0.1942, 0.5]], "relaxed_in": "r²SCAN", "before_relaxation": {"source": "a guess, made by putting other elements into another crystal's structure, and relaxing or resizing it with learned potentials", "space_group": "P-6m2", "cell": {"a": 6.951, "c": 3.793}, "sites": [["Sc", "1a", 0, 0, 0], ["Ir", "3j", 0.5327, 0.4673, 0], ["Ir", "3k", 0.1964, 0.8036, 0.5], ["Si", "1c", "1/3", "2/3", 0], ["Si", "3k", 0.8046, 0.1954, 0.5]]}}, "values": {"formation_energy_eV_per_atom": -0.862, "energy_above_hull_meV_per_atom": 8, "cohesive_energy_eV_per_atom": 6.81, "band_gap_eV": 0.0, "states_at_fermi_level_per_eV_per_atom": 0.27, "unenhanced_sommerfeld_coefficient_mJ_per_K2_per_mol_of_atoms": 0.64, "density_g_per_cm3": 13.75, "volume_Å3_per_atom": 14.39, "magnetic_order": "none", "formation_energy_with_spin_orbit_eV_per_atom": -0.833, "band_gap_with_spin_orbit_eV": 0.0, "states_at_fermi_level_with_spin_orbit_per_eV_per_atom": 0.28, "dimensions_of_bonding": 3, "is_polar": false, "nearest_neighbours_Å": {"Ir–Si": 2.35, "Sc–Si": 3.0}, "neighbours": {"Sc": "6 Si at 3.00 Å and 6 Ir at 3.02 Å", "Ir1": "5 Si (1 at 2.42 and 4 at 2.50 Å) and 6 Ir (2 at 2.79 and 4 at 2.85 Å)", "Ir2": "4 Si (2 at 2.35 and 2 at 2.51 Å), 6 Ir (4 at 2.85 and 2 at 2.88 Å) and 2 Sc at 3.02 Å [distorted cuboctahedron]", "Si1": "9 Ir (3 at 2.42 and 6 at 2.51 Å) [tricapped trigonal prism]", "Si2": "6 Ir (2 at 2.35 and 4 at 2.50 Å), 2 Si at 2.91 Å and 2 Sc at 3.00 Å"}, "shortest_distances_of_other_pairs_Å": {"Sc–Sc": 3.76}, "lowest_mixture_of_other_formulas": [{"formula": "Sc5Ir19Si12", "space_group": "P-62m", "share_of_atoms": 0.654, "formation_energy_eV_per_atom": -0.964, "structure_is_by_analogy": true}, {"formula": "Ir3Si2", "space_group": "P-3m1", "share_of_atoms": 0.273, "formation_energy_eV_per_atom": -0.68, "structure_is_by_analogy": true}, {"formula": "IrSi", "space_group": "Pnma", "share_of_atoms": 0.073, "formation_energy_eV_per_atom": -0.731, "structure_is_from": "the Materials Project"}], "energy_above_that_mixture_meV_per_atom": 8}, "notes_on_the_results": {"notes": ["The relaxed crystal is itself among the listed phases, one built by analogy with a form of ScRh₆Si₄.", "No lower state came from starting with parallel spins."]}, "run_times": {"relaxation_and_ground_state": ["The learned potential PET-MAD, first guess at the structure, which DFT may not use (11 atoms): 17 s on 4 vCPUs (AMD EPYC).", "Our DFT code, r²SCAN single point, 5 runs (11 atoms): from 10 s (250 k-points, light settings) to 20 s (637 k-points) on 4 vCPUs (AMD EPYC), summing to 83 s.", "Our DFT code, r²SCAN relaxation (11 atoms, 270 k-points, 5 steps): 30 s on 4 vCPUs (AMD EPYC).", "Our DFT code, r²SCAN single point with band energies (11 atoms, 396 k-points, bands at 148 k-points): 13 s on 16 vCPUs (AMD EPYC).", "Our DFT code, r²SCAN single point with density of states (11 atoms, 200 k-points, 1,600-point k-mesh for the density of states): 26 s on 4 vCPUs (AMD EPYC).", "Our DFT code, r²SCAN+SOC single point with density of states (11 atoms, 200 k-points, 1,600-point k-mesh for the density of states): 34 s on 16 vCPUs (AMD EPYC).", "Together these used 23 vCPU-minutes."]}}